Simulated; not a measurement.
{"formula": "BaBiRuO6", "space_group": "P312", "property": "infrared spectrum", "method": {"name": "r²SCAN, from the harmonic vibrations at Γ and the Born charges, with those charges from Berry phases, and with the electronic permittivity in HSE06", "program": "dft", "known_error": "In our tests of r²SCAN on 200 measured infrared and Raman lines of 41 crystals, half of the frequencies were within 1.6% and nine in ten within 7%, soft ones worst, but no intensity was compared with a measurement; none of those tests was on a magnet."}, "notes": ["In our tests HSE06's electronic permittivity was 5% below the measured one in MnO, and 7 to 25% below PBEsol+U's in four oxides.", "By symmetry, the optical modes are 3A1, seen in Raman spectra alone; 5A2, seen in infrared spectra alone; and 8E, seen in both Raman and infrared spectra.", "Only a few kinds of bond are examined in naming a mode's motion, so it may also stretch others.", "The magnetic order has less symmetry than the atoms, and the modes are averaged over its domains, so any splitting that it causes is left out.", "The lines are at their harmonic, transverse frequencies. Stability away from Γ wasn't calculated. Intensities are areas, averaged over directions and for a mole of the formula as it's written. A relative one has the largest as 100, and is null where symmetry forbids the line. Brackets give the direction of the field that is absorbed. Only the main shares of the kinetic energy are given.", "The values leave out spin–orbit coupling.", "The remaining notes are on the crystal's structure and ground state.", "The magnetic orders were compared without spin–orbit coupling, which is strong on Ru, and can change which is lowest.", "r²SCAN can choose the wrong magnetic order, or give one to a crystal that really has none."], "caution": "The crystal's structure or ground state is in some doubt; see the notes after the results.", "structure": {"cell": {"a": 5.432, "c": 5.736}, "sites": [["Ba", "1a", 0, 0, 0], ["Bi", "1d", "1/3", "2/3", 0.5], ["Ru", "1f", "2/3", "1/3", 0.5], ["O", "6l", 0.3918, 0.0242, 0.6959]], "relaxed_in": "r²SCAN", "starting_structure": "a calculated one from the Alexandria database"}, "values": {"infrared_active_lines": 13, "strongest_line_cm-1": 428, "its_intensity_km_per_mol": 3716, "total_intensity_km_per_mol": 7708, "highest_polar_longitudinal_frequency_cm-1": 648, "lines": [{"frequency_cm-1": 89, "symmetry": "E (⊥ c)", "relative_intensity": 3, "raman_active": true, "kinetic_energy": "Ba 75%"}, {"frequency_cm-1": 97, "symmetry": "A2 (∥ c)", "relative_intensity": 2, "raman_active": false, "kinetic_energy": "Ru 35%, O 33%, Ba 24%"}, {"frequency_cm-1": 106, "symmetry": "A2 (∥ c)", "relative_intensity": 2, "raman_active": false, "kinetic_energy": "Bi 47%, Ba 43%"}, {"frequency_cm-1": 174, "symmetry": "E (⊥ c)", "relative_intensity": 8, "raman_active": true, "kinetic_energy": "O 90%"}, {"frequency_cm-1": 228, "symmetry": "A2 (∥ c)", "relative_intensity": 0, "raman_active": false, "kinetic_energy": "O 76%, Ru 17%"}, {"frequency_cm-1": 232, "symmetry": "E (⊥ c)", "relative_intensity": 27, "raman_active": true, "kinetic_energy": "O 55%, Bi 33%"}, {"frequency_cm-1": 266, "symmetry": "A1", "relative_intensity": null, "raman_active": true, "kinetic_energy": "O 100%"}, {"frequency_cm-1": 307, "symmetry": "E (⊥ c)", "relative_intensity": 5, "raman_active": true, "kinetic_energy": "O 59%, Ru 37%"}, {"frequency_cm-1": 428, "symmetry": "E (⊥ c)", "relative_intensity": 100, "raman_active": true, "kinetic_energy": "O 87%", "motion": "stretches Ru–O"}, {"frequency_cm-1": 456, "symmetry": "E (⊥ c)", "relative_intensity": 22, "raman_active": true, "kinetic_energy": "O 92%"}, {"frequency_cm-1": 457, "symmetry": "A2 (∥ c)", "relative_intensity": 0, "raman_active": false, "kinetic_energy": "O 97%"}, {"frequency_cm-1": 503, "symmetry": "E (⊥ c)", "relative_intensity": 8, "raman_active": true, "kinetic_energy": "O 98%", "motion": "stretches Ru–O"}, {"frequency_cm-1": 529, "symmetry": "A1", "relative_intensity": null, "raman_active": true, "kinetic_energy": "O 100%"}, {"frequency_cm-1": 556, "symmetry": "A2 (∥ c)", "relative_intensity": 27, "raman_active": false, "kinetic_energy": "O 75%, Ru 21%", "motion": "stretches Ru–O"}, {"frequency_cm-1": 584, "symmetry": "E (⊥ c)", "relative_intensity": 2, "raman_active": true, "kinetic_energy": "O 97%"}, {"frequency_cm-1": 648, "symmetry": "A1", "relative_intensity": null, "raman_active": true, "kinetic_energy": "O 100%", "motion": "stretches Ru–O"}]}, "ground_state": {"method": "r²SCAN", "program": "dft", "energy_above_hull_meV_per_atom": 12, "magnetic_order": "antiferromagnetic"}, "notes_on_the_results": {"notes": ["The Born charges, as means over directions and each element's atoms, are 3.02 for Ba, 4.74 for Bi, 4.92 for Ru and −2.11 for O. A line's dipole needn't follow from the mean Born charges, since their principal values run from 2.59 to 3.87 for Ba, from 1.71 to 6.25 for Bi, from 3.14 to 5.81 for Ru and from −3.69 to −0.98 for O.", "The remaining notes are on the crystal's structure and ground state.", "A non-collinear magnetic order, of which none was calculated, is likely to be lower.", "In its magnetic order, a distortion shifts atoms by up to 0.01 Å, which is averaged out in the structure that is given.", "Without a U, the gap in r²SCAN of a compound with moments on an open d shell can be several times too narrow."]}, "run_times": {"this_property": ["r²SCAN finite-difference Γ-point phonons with their ground state (36 atoms, 45 k-points, spin-polarised): 59 min on 16 vCPUs (Intel Xeon).", "r²SCAN single point with Berry-phase polarisation, 55 runs (36 atoms, 100 k-points, spin-polarised): 66 s to 7.9 min each on 16 vCPUs (Intel Xeon), summing to 3.1 h.", "HSE06 single point (36 atoms, 16 k-points, spin-polarised): 1.8 min on 16 vCPUs (Intel Xeon).", "HSE06 DFPT permittivity and Born charges with their ground state (36 atoms, 16 k-points, further k-points of its own for the field's response, spin-polarised): 28 min on 32 vCPUs (Intel Xeon).", "Together these used 81 vCPU-hours."]}}